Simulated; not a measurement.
{"formula": "Nb5S8", "space_group": "P312", "property": "vacancy", "of": {"defect": "S vacancy", "site": ["S", "6l", 0.3334, 0.0014, 0.5574], "charge": 0}, "method": {"name": "r²SCAN+rVV10 supercell, relaxed in a fixed cell", "program": "our DFT code", "known_error": "In 25 pure metals the vacancy's energy was 0.3 eV from the measured one on average and up to 1.1 eV off; no alloy or metallic compound was checked, and of magnetic compounds only two oxides, whose O vacancies were 0.3 and 0.9 eV too high."}, "notes": ["It is in a ferrimagnetic supercell of 117 atoms that repeats every 10.0 Å.", "In the compound the chemical potential of S is at most its element's, and wherever it is lower, the vacancy costs less by as much.", "An element's sites are numbered in the order in which the structure lists them.", "The remaining notes are on the crystal's structure and ground state.", "r²SCAN+rVV10 can give a metal moments that are too large, or that the real one lacks, and can choose the wrong order."], "caution": "The crystal's structure or ground state is in some doubt; see the notes after the results.", "structure": {"cell": {"a": 5.78, "c": 24.923}, "sites": [["Nb", "1a", 0, 0, 0], ["Nb", "2g", 0, 0, 0.1278], ["Nb", "2g", 0, 0, 0.3805], ["Nb", "2h", "1/3", "2/3", 0.1261], ["Nb", "2h", "1/3", "2/3", 0.2544], ["Nb", "2h", "1/3", "2/3", 0.3815], ["Nb", "2i", "2/3", "1/3", 0.1269], ["Nb", "2i", "2/3", "1/3", 0.3805], ["S", "6l", 0.0001, 0.3333, 0.6829], ["S", "6l", 0.3334, 0.0014, 0.5574], ["S", "6l", 0.3349, 0.0011, 0.0639], ["S", "6l", 0.3349, 0.0021, 0.1901]], "relaxed_in": "r²SCAN+rVV10", "starting_structure": "a calculated one from the Materials Project"}, "values": {"formation_energy_with_its_atom_put_in_its_element_eV": 3.21, "the_same_with_no_atom_moved_eV": 3.32, "element_as": "orthorhombic S₈ (space group Fddd)", "change_of_net_moment_muB": -0.4}, "ground_state": {"method": "r²SCAN+rVV10", "program": "our DFT code", "energy_above_hull_meV_per_atom": 12, "magnetic_order": "ferrimagnetic", "kind_of_order_is_decided_in_this_method": false}, "notes_on_the_results": {"notes": ["Of the sites that DFT relaxed, the cheapest is S2.", "Relaxing moves the nearest atoms: 3 Nb by 0.06 Å outwards.", "A learned potential (PET-OMat) gave DFT its first guesses, and found no other low minimum by pushing the atoms around this vacancy. Also relaxed: S1, 0.90 eV higher (its largest move is S's 0.12 Å); S4, 0.97 eV higher (its largest move is S's 0.07 Å); S3, 1.01 eV higher (its largest move is Nb's 0.07 Å). That comparison is only on the relaxation's coarser k-points.", "The remaining notes are on the crystal's structure and ground state.", "An estimate puts this formula's other structure higher. It rests on a stored DFT result in ABINIT's r²SCAN, shifted by a fit to the scale of our DFT code's r²SCAN+rVV10. Only the shift depends on a structure that a learned potential relaxed.", "The magnetic order is undecided, since the lowest states are too close to rank with confidence."]}, "run_times": {"this_property": ["Choice of a supercell: 2 s on 16 vCPUs (AMD EPYC).", "The learned potential PET-OMat, relaxations of a supercell with a vacancy (116 atoms, 4 defect positions): 55 s on 16 vCPUs (AMD EPYC).", "Our DFT code, r²SCAN+rVV10 relaxation in a fixed cell, 5 runs (9 k-points, spin-polarised, 5 steps): from 4.2 min (117 atoms) to 7.3 min (116 atoms) on 16 vCPUs (Intel Xeon), summing to 27 min.", "Our DFT code, r²SCAN+rVV10 single point, 6 runs (spin-polarised): from 68 s (39 atoms, 27 k-points) to 9.6 min (39 atoms, 216 k-points) on 16 vCPUs (Intel Xeon), summing to 27 min.", "Our DFT code, r²SCAN+rVV10 single point (116 atoms, 72 k-points, spin-polarised): 28 min on 32 vCPUs (Intel Xeon).", "Together these used 30 vCPU-hours.", "Its runs, timed or not, include those on the perfect crystal, but not any shared ones behind its element's energy."]}}